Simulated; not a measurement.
{"series": "Core levels after adsorption of SiH3(NiPr2) on bare silicides and aluminides", "what_changes": "the compound", "about": "These values are gathered from the members' own records, and the series may have further members that aren't given here. A pair of members is compared in the methods that have both. The methods disagree on it if two put it in opposite orders, each by more than any stated margin, and it's otherwise too close to tell if one is within that margin. Signs are counted likewise. A percentage is null where the mean size is within the margin. Agreement between methods doesn't show that they're right.", "quantities": [{"quantity": "Si 2p3/2 binding energy from the Fermi level, in eV", "methods_and_checks": ["Plane-wave PAW DFT in VASP 6.6.1, as the difference of total energies with and without a core hole, corrected on a surface for the hole's periodic images. Each functional takes the same structure, which r²SCAN+rVV10 in our DFT code relaxed, mostly from a learned potential's proposal. Each element's binding energies are tied to one measured line, so the functionals' agreement on their size shows little, and it's their changes between members that test them. The runs have a frozen core, and on our test molecules r²SCAN's 2p shifts of Al, Si, P and S were on average 6 to 7% larger than all-electron PySCF's, by up to 0.6 eV, and some metals' were off by as large a share or more. A small shift whose initial- and final-state parts nearly cancel can be off by a larger one. A member with unlike atoms of an element gives the sort that its note names. Unless the quantity names an element, that atom can be of another element from one member to the next, as the one that binds comes first. Outside metals each face has its own zero, its vacuum level, so a change of binding energy between faces includes that of their potentials, and spectra wouldn't show it as it stands. Members can differ in their site and coverage, and their own records have the known errors."], "members": [{"member": "bare C54-TiSi₂(001)", "note": "2p3/2 of Si in SiH3(NiPr2), bonded to 3 H and N, and to Ti of the surface; its sort is unchecked against measurements", "r²SCAN": 100.28, "RPBE": 100.28, "PBEsol": 100.28}, {"member": "bare NiSi(010), in the setting Pnma, whose b is the shortest axis", "note": "2p3/2 of Si in SiH3(NiPr2), bonded to 3 H and N, and to 2 Ni and Si of the surface; its sort is unchecked against measurements", "r²SCAN": 100.9, "RPBE": 100.89, "PBEsol": 100.89}, {"member": "bare NiAl(110)", "note": "2p3/2 of Si in SiH3(NiPr2), bonded to 3 H and N, and to 2 Ni of the surface; its own record has a doubt; its sort is unchecked against measurements", "r²SCAN": 100.44, "RPBE": 100.46, "PBEsol": 100.45}, {"member": "bare RuAl(110)", "note": "2p3/2 of Si in SiH3(NiPr2), bonded to 3 H and N; its own record has a doubt; its sort is unchecked against measurements. With a hole in every cell the work function is under 2 eV, so the species probably draws too many electrons.", "r²SCAN": 101.14, "RPBE": 101.14, "PBEsol": 101.03}], "agreement": {"margin": 0.1, "all methods": {"on_each_member's_sign": {"agree": 4, "disagree": 0}, "on_each_pair's_order": {"agree": 6, "disagree": 0}}, "RPBE against r²SCAN": {"on_each_member's_sign": {"agree": 4, "disagree": 0}, "on_each_pair's_order": {"agree": 6, "disagree": 0}, "mean_difference": 0.0025, "mean_absolute_difference_as_percent_of_the_mean_size": 0.0, "mean_absolute_difference_in_changes_between_members_as_percent_of_their_mean_size": 3.0}, "PBEsol against r²SCAN": {"on_each_member's_sign": {"agree": 4, "disagree": 0}, "on_each_pair's_order": {"agree": 6, "disagree": 0}, "mean_difference": -0.0275, "mean_absolute_difference_as_percent_of_the_mean_size": 0.0, "mean_absolute_difference_in_changes_between_members_as_percent_of_their_mean_size": 12.2}}}, {"quantity": "shift from free SiH3(NiPr2)'s Si bonded to 3 H and N, in eV", "methods_and_checks": ["Plane-wave PAW DFT in VASP 6.6.1, as the difference of total energies with and without a core hole, corrected on a surface for the hole's periodic images. Each functional takes the same structure, which r²SCAN+rVV10 in our DFT code relaxed, mostly from a learned potential's proposal. Each element's binding energies are tied to one measured line, so the functionals' agreement on their size shows little, and it's their changes between members that test them. The runs have a frozen core, and on our test molecules r²SCAN's 2p shifts of Al, Si, P and S were on average 6 to 7% larger than all-electron PySCF's, by up to 0.6 eV, and some metals' were off by as large a share or more. A small shift whose initial- and final-state parts nearly cancel can be off by a larger one. A member with unlike atoms of an element gives the sort that its note names. Unless the quantity names an element, that atom can be of another element from one member to the next, as the one that binds comes first. Outside metals each face has its own zero, its vacuum level, so a change of binding energy between faces includes that of their potentials, and spectra wouldn't show it as it stands. Members can differ in their site and coverage, and their own records have the known errors."], "members": [{"member": "bare C54-TiSi₂(001)", "note": "2p3/2 of Si in SiH3(NiPr2), bonded to 3 H and N, and to Ti of the surface; counted from free SiH3(NiPr2)'s Si bonded to 3 H and N; its sort is unchecked against measurements", "r²SCAN": -2.38, "RPBE": -2.41, "PBEsol": -2.26}, {"member": "bare NiSi(010), in the setting Pnma, whose b is the shortest axis", "note": "2p3/2 of Si in SiH3(NiPr2), bonded to 3 H and N, and to 2 Ni and Si of the surface; counted from free SiH3(NiPr2)'s Si bonded to 3 H and N; its sort is unchecked against measurements", "r²SCAN": -0.79, "RPBE": -0.92, "PBEsol": -0.76}, {"member": "bare NiAl(110)", "note": "2p3/2 of Si in SiH3(NiPr2), bonded to 3 H and N, and to 2 Ni of the surface; counted from free SiH3(NiPr2)'s Si bonded to 3 H and N; its own record has a doubt; its sort is unchecked against measurements", "r²SCAN": -1.15, "RPBE": -1.28, "PBEsol": -1.12}, {"member": "bare RuAl(110)", "note": "2p3/2 of Si in SiH3(NiPr2), bonded to 3 H and N; counted from free SiH3(NiPr2)'s Si bonded to 3 H and N; its own record has a doubt; its sort is unchecked against measurements. With a hole in every cell the work function is under 2 eV, so the species probably draws too many electrons.", "r²SCAN": -0.53, "RPBE": -0.63, "PBEsol": -0.56}], "agreement": {"margin": 0.1, "all methods": {"on_each_member's_sign": {"agree": 4, "disagree": 0}, "on_each_pair's_order": {"agree": 6, "disagree": 0}}, "RPBE against r²SCAN": {"on_each_member's_sign": {"agree": 4, "disagree": 0}, "on_each_pair's_order": {"agree": 6, "disagree": 0}, "mean_difference": -0.0975, "mean_absolute_difference_as_percent_of_the_mean_size": 8.0, "mean_absolute_difference_in_changes_between_members_as_percent_of_their_mean_size": 5.6}, "PBEsol against r²SCAN": {"on_each_member's_sign": {"agree": 4, "disagree": 0}, "on_each_pair's_order": {"agree": 6, "disagree": 0}, "mean_difference": 0.0375, "mean_absolute_difference_as_percent_of_the_mean_size": 4.3, "mean_absolute_difference_in_changes_between_members_as_percent_of_their_mean_size": 7.6}}}, {"quantity": "C 1s binding energy from the Fermi level, in eV", "methods_and_checks": ["Plane-wave PAW DFT in VASP 6.6.1, as the difference of total energies with and without a core hole, corrected on a surface for the hole's periodic images. Each functional takes the same structure, which r²SCAN+rVV10 in our DFT code relaxed, mostly from a learned potential's proposal. Each element's binding energies are tied to one measured line, so the functionals' agreement on their size shows little, and it's their changes between members that test them. The runs have a frozen core, and on our test molecules r²SCAN's 2p shifts of Al, Si, P and S were on average 6 to 7% larger than all-electron PySCF's, by up to 0.6 eV, and some metals' were off by as large a share or more. A small shift whose initial- and final-state parts nearly cancel can be off by a larger one. A member with unlike atoms of an element gives the sort that its note names. Unless the quantity names an element, that atom can be of another element from one member to the next, as the one that binds comes first. Outside metals each face has its own zero, its vacuum level, so a change of binding energy between faces includes that of their potentials, and spectra wouldn't show it as it stands. Members can differ in their site and coverage, and their own records have the known errors."], "members": [{"member": "bare C54-TiSi₂(001)", "note": "1s of C in SiH3(NiPr2), bonded to 3 H and C, and to Ti of the surface; its sort is unchecked against measurements", "r²SCAN": 285.07, "RPBE": 285.04, "PBEsol": 285.02}, {"member": "bare NiSi(010), in the setting Pnma, whose b is the shortest axis", "note": "1s of C in SiH3(NiPr2), bonded to H, N and 2 C; its sort is unchecked against measurements", "r²SCAN": 286.21, "RPBE": 286.19, "PBEsol": 286.23}, {"member": "bare NiAl(110)", "note": "1s of C in SiH3(NiPr2), bonded to H, N and 2 C; its own record has a doubt; its sort is unchecked against measurements. With a hole in every cell the work function is under 2 eV, so the species probably draws too many electrons.", "r²SCAN": 285.7, "RPBE": 285.71, "PBEsol": 285.75}, {"member": "bare RuAl(110)", "note": "1s of C in SiH3(NiPr2), bonded to H, N and 2 C; its sort is unchecked against measurements", "r²SCAN": 285.88, "RPBE": 285.87, "PBEsol": 285.89}]}, {"quantity": "shift from free SiH3(NiPr2)'s C bonded to 3 H and C, in eV", "methods_and_checks": ["Plane-wave PAW DFT in VASP 6.6.1, as the difference of total energies with and without a core hole, corrected on a surface for the hole's periodic images. Each functional takes the same structure, which r²SCAN+rVV10 in our DFT code relaxed, mostly from a learned potential's proposal. Each element's binding energies are tied to one measured line, so the functionals' agreement on their size shows little, and it's their changes between members that test them. The runs have a frozen core, and on our test molecules r²SCAN's 2p shifts of Al, Si, P and S were on average 6 to 7% larger than all-electron PySCF's, by up to 0.6 eV, and some metals' were off by as large a share or more. A small shift whose initial- and final-state parts nearly cancel can be off by a larger one. A member with unlike atoms of an element gives the sort that its note names. Unless the quantity names an element, that atom can be of another element from one member to the next, as the one that binds comes first. Outside metals each face has its own zero, its vacuum level, so a change of binding energy between faces includes that of their potentials, and spectra wouldn't show it as it stands. Members can differ in their site and coverage, and their own records have the known errors."], "members": [{"member": "bare C54-TiSi₂(001)", "note": "1s of C in SiH3(NiPr2), bonded to 3 H and C, and to Ti of the surface; counted from free SiH3(NiPr2)'s C bonded to 3 H and C; its sort is unchecked against measurements", "r²SCAN": -1.47, "RPBE": -1.56, "PBEsol": -1.47}, {"member": "bare NiSi(010), in the setting Pnma, whose b is the shortest axis", "note": "1s of C in SiH3(NiPr2), bonded to 3 H and C; counted from free SiH3(NiPr2)'s C bonded to 3 H and C; its sort is unchecked against measurements", "r²SCAN": -0.91, "RPBE": -1.06, "PBEsol": -0.96}, {"member": "bare NiAl(110)", "note": "1s of C in SiH3(NiPr2), bonded to 3 H and C; counted from free SiH3(NiPr2)'s C bonded to 3 H and C; its own record has a doubt; its sort is unchecked against measurements. With a hole in every cell the work function is under 2 eV, so the species probably draws too many electrons.", "r²SCAN": -0.89, "RPBE": -1.01, "PBEsol": -0.93}, {"member": "bare RuAl(110)", "note": "1s of C in SiH3(NiPr2), bonded to 3 H and C; counted from free SiH3(NiPr2)'s C bonded to 3 H and C; its own record has a doubt; its sort is unchecked against measurements. With a hole in every cell the work function is under 2 eV, so the species probably draws too many electrons.", "r²SCAN": -0.69, "RPBE": -0.79, "PBEsol": -0.72}], "agreement": {"margin": 0.1, "all methods": {"on_each_member's_sign": {"agree": 4, "disagree": 0}, "on_each_pair's_order": {"agree": 5, "disagree": 0, "too_close_to_tell": 1}}, "RPBE against r²SCAN": {"on_each_member's_sign": {"agree": 4, "disagree": 0}, "on_each_pair's_order": {"agree": 5, "disagree": 0, "too_close_to_tell": 1}, "mean_difference": -0.115, "mean_absolute_difference_as_percent_of_the_mean_size": 11.6, "mean_absolute_difference_in_changes_between_members_as_percent_of_their_mean_size": 8.5}, "PBEsol against r²SCAN": {"on_each_member's_sign": {"agree": 4, "disagree": 0}, "on_each_pair's_order": {"agree": 5, "disagree": 0, "too_close_to_tell": 1}, "mean_difference": -0.03, "mean_absolute_difference_as_percent_of_the_mean_size": 3.0, "mean_absolute_difference_in_changes_between_members_as_percent_of_their_mean_size": 6.8}}}, {"quantity": "N 1s binding energy from the Fermi level, in eV", "methods_and_checks": ["Plane-wave PAW DFT in VASP 6.6.1, as the difference of total energies with and without a core hole, corrected on a surface for the hole's periodic images. Each functional takes the same structure, which r²SCAN+rVV10 in our DFT code relaxed, mostly from a learned potential's proposal. Each element's binding energies are tied to one measured line, so the functionals' agreement on their size shows little, and it's their changes between members that test them. The runs have a frozen core, and on our test molecules r²SCAN's 2p shifts of Al, Si, P and S were on average 6 to 7% larger than all-electron PySCF's, by up to 0.6 eV, and some metals' were off by as large a share or more. A small shift whose initial- and final-state parts nearly cancel can be off by a larger one. A member with unlike atoms of an element gives the sort that its note names. Unless the quantity names an element, that atom can be of another element from one member to the next, as the one that binds comes first. Outside metals each face has its own zero, its vacuum level, so a change of binding energy between faces includes that of their potentials, and spectra wouldn't show it as it stands. Members can differ in their site and coverage, and their own records have the known errors."], "members": [{"member": "bare C54-TiSi₂(001)", "note": "1s of N in SiH3(NiPr2), bonded to 2 C and Si; its sort is unchecked against measurements", "r²SCAN": 397.99, "RPBE": 398.01, "PBEsol": 398.15}, {"member": "bare NiSi(010), in the setting Pnma, whose b is the shortest axis", "note": "1s of N in SiH3(NiPr2), bonded to 2 C and Si, and to Si of the surface; its sort is unchecked against measurements", "r²SCAN": 399.34, "RPBE": 399.32, "PBEsol": 399.46}, {"member": "bare NiAl(110)", "note": "1s of N in SiH3(NiPr2), bonded to 2 C and Si; its own record has a doubt; its sort is unchecked against measurements", "r²SCAN": 398.02, "RPBE": 398.08, "PBEsol": 398.21}, {"member": "bare RuAl(110)", "note": "1s of N in SiH3(NiPr2), bonded to 2 C and Si; its sort is unchecked against measurements", "r²SCAN": 398.43, "RPBE": 398.45, "PBEsol": 398.53}], "agreement": {"margin": 0.1, "all methods": {"on_each_member's_sign": {"agree": 4, "disagree": 0}, "on_each_pair's_order": {"agree": 5, "disagree": 0, "too_close_to_tell": 1}}, "RPBE against r²SCAN": {"on_each_member's_sign": {"agree": 4, "disagree": 0}, "on_each_pair's_order": {"agree": 5, "disagree": 0, "too_close_to_tell": 1}, "mean_difference": 0.02, "mean_absolute_difference_as_percent_of_the_mean_size": 0.0, "mean_absolute_difference_in_changes_between_members_as_percent_of_their_mean_size": 5.4}, "PBEsol against r²SCAN": {"on_each_member's_sign": {"agree": 4, "disagree": 0}, "on_each_pair's_order": {"agree": 5, "disagree": 0, "too_close_to_tell": 1}, "mean_difference": 0.142, "mean_absolute_difference_as_percent_of_the_mean_size": 0.0, "mean_absolute_difference_in_changes_between_members_as_percent_of_their_mean_size": 7.0}}}, {"quantity": "shift from free SiH3(NiPr2)'s N bonded to 2 C and Si, in eV", "methods_and_checks": ["Plane-wave PAW DFT in VASP 6.6.1, as the difference of total energies with and without a core hole, corrected on a surface for the hole's periodic images. Each functional takes the same structure, which r²SCAN+rVV10 in our DFT code relaxed, mostly from a learned potential's proposal. Each element's binding energies are tied to one measured line, so the functionals' agreement on their size shows little, and it's their changes between members that test them. The runs have a frozen core, and on our test molecules r²SCAN's 2p shifts of Al, Si, P and S were on average 6 to 7% larger than all-electron PySCF's, by up to 0.6 eV, and some metals' were off by as large a share or more. A small shift whose initial- and final-state parts nearly cancel can be off by a larger one. A member with unlike atoms of an element gives the sort that its note names. Unless the quantity names an element, that atom can be of another element from one member to the next, as the one that binds comes first. Outside metals each face has its own zero, its vacuum level, so a change of binding energy between faces includes that of their potentials, and spectra wouldn't show it as it stands. Members can differ in their site and coverage, and their own records have the known errors."], "members": [{"member": "bare C54-TiSi₂(001)", "note": "1s of N in SiH3(NiPr2), bonded to 2 C and Si; counted from free SiH3(NiPr2)'s N bonded to 2 C and Si; its sort is unchecked against measurements", "r²SCAN": -1.88, "RPBE": -1.92, "PBEsol": -1.82}, {"member": "bare NiSi(010), in the setting Pnma, whose b is the shortest axis", "note": "1s of N in SiH3(NiPr2), bonded to 2 C and Si, and to Si of the surface; counted from free SiH3(NiPr2)'s N bonded to 2 C and Si; its sort is unchecked against measurements", "r²SCAN": 0.43, "RPBE": 0.27, "PBEsol": 0.38}, {"member": "bare NiAl(110)", "note": "1s of N in SiH3(NiPr2), bonded to 2 C and Si; counted from free SiH3(NiPr2)'s N bonded to 2 C and Si; its own record has a doubt; its sort is unchecked against measurements", "r²SCAN": -0.78, "RPBE": -0.9, "PBEsol": -0.79}, {"member": "bare RuAl(110)", "note": "1s of N in SiH3(NiPr2), bonded to 2 C and Si; counted from free SiH3(NiPr2)'s N bonded to 2 C and Si; its sort is unchecked against measurements", "r²SCAN": -0.46, "RPBE": -0.56, "PBEsol": -0.48}], "agreement": {"margin": 0.1, "all methods": {"on_each_member's_sign": {"agree": 4, "disagree": 0}, "on_each_pair's_order": {"agree": 6, "disagree": 0}}, "RPBE against r²SCAN": {"on_each_member's_sign": {"agree": 4, "disagree": 0}, "on_each_pair's_order": {"agree": 6, "disagree": 0}, "mean_difference": -0.105, "mean_absolute_difference_as_percent_of_the_mean_size": 11.8, "mean_absolute_difference_in_changes_between_members_as_percent_of_their_mean_size": 5.2}, "PBEsol against r²SCAN": {"on_each_member's_sign": {"agree": 4, "disagree": 0}, "on_each_pair's_order": {"agree": 6, "disagree": 0}, "mean_difference": -0.005, "mean_absolute_difference_as_percent_of_the_mean_size": 3.9, "mean_absolute_difference_in_changes_between_members_as_percent_of_their_mean_size": 4.7}}}, {"quantity": "shift from free SiH3(NiPr2)'s C bonded to H, N and 2 C, in eV", "methods_and_checks": ["Plane-wave PAW DFT in VASP 6.6.1, as the difference of total energies with and without a core hole, corrected on a surface for the hole's periodic images. Each functional takes the same structure, which r²SCAN+rVV10 in our DFT code relaxed, mostly from a learned potential's proposal. Each element's binding energies are tied to one measured line, so the functionals' agreement on their size shows little, and it's their changes between members that test them. The runs have a frozen core, and on our test molecules r²SCAN's 2p shifts of Al, Si, P and S were on average 6 to 7% larger than all-electron PySCF's, by up to 0.6 eV, and some metals' were off by as large a share or more. A small shift whose initial- and final-state parts nearly cancel can be off by a larger one. A member with unlike atoms of an element gives the sort that its note names. Unless the quantity names an element, that atom can be of another element from one member to the next, as the one that binds comes first. Outside metals each face has its own zero, its vacuum level, so a change of binding energy between faces includes that of their potentials, and spectra wouldn't show it as it stands. Members can differ in their site and coverage, and their own records have the known errors."], "members": [{"member": "bare C54-TiSi₂(001)", "note": "1s of C in SiH3(NiPr2), bonded to H, N and 2 C; counted from free SiH3(NiPr2)'s C bonded to H, N and 2 C; its own record has a doubt; its sort is unchecked against measurements. With a hole in every cell the work function is under 2 eV, so the species probably draws too many electrons.", "r²SCAN": -1.45, "RPBE": -1.48, "PBEsol": -1.41}, {"member": "bare NiSi(010), in the setting Pnma, whose b is the shortest axis", "note": "1s of C in SiH3(NiPr2), bonded to H, N and 2 C; counted from free SiH3(NiPr2)'s C bonded to H, N and 2 C; its sort is unchecked against measurements", "r²SCAN": -0.43, "RPBE": -0.56, "PBEsol": -0.47}, {"member": "bare NiAl(110)", "note": "1s of C in SiH3(NiPr2), bonded to H, N and 2 C; counted from free SiH3(NiPr2)'s C bonded to H, N and 2 C; its own record has a doubt; its sort is unchecked against measurements. With a hole in every cell the work function is under 2 eV, so the species probably draws too many electrons.", "r²SCAN": -0.84, "RPBE": -0.95, "PBEsol": -0.86}, {"member": "bare RuAl(110)", "note": "1s of C in SiH3(NiPr2), bonded to H, N and 2 C; counted from free SiH3(NiPr2)'s C bonded to H, N and 2 C; its sort is unchecked against measurements", "r²SCAN": -0.73, "RPBE": -0.83, "PBEsol": -0.74}], "agreement": {"margin": 0.1, "all methods": {"on_each_member's_sign": {"agree": 4, "disagree": 0}, "on_each_pair's_order": {"agree": 6, "disagree": 0}}, "RPBE against r²SCAN": {"on_each_member's_sign": {"agree": 4, "disagree": 0}, "on_each_pair's_order": {"agree": 6, "disagree": 0}, "mean_difference": -0.0925, "mean_absolute_difference_as_percent_of_the_mean_size": 10.7, "mean_absolute_difference_in_changes_between_members_as_percent_of_their_mean_size": 9.8}, "PBEsol against r²SCAN": {"on_each_member's_sign": {"agree": 4, "disagree": 0}, "on_each_pair's_order": {"agree": 6, "disagree": 0}, "mean_difference": -0.0075, "mean_absolute_difference_as_percent_of_the_mean_size": 3.2, "mean_absolute_difference_in_changes_between_members_as_percent_of_their_mean_size": 7.9}}}, {"quantity": "shift from the substrate's own line, of a surface atom that the species has changed, in eV", "methods_and_checks": ["Plane-wave PAW DFT in VASP 6.6.1, as the difference of total energies with and without a core hole, corrected on a surface for the hole's periodic images. Each functional takes the same structure, which r²SCAN+rVV10 in our DFT code relaxed, mostly from a learned potential's proposal. Each element's binding energies are tied to one measured line, so the functionals' agreement on their size shows little, and it's their changes between members that test them. The runs have a frozen core, and on our test molecules r²SCAN's 2p shifts of Al, Si, P and S were on average 6 to 7% larger than all-electron PySCF's, by up to 0.6 eV, and some metals' were off by as large a share or more. A small shift whose initial- and final-state parts nearly cancel can be off by a larger one. A member with unlike atoms of an element gives the sort that its note names. Unless the quantity names an element, that atom can be of another element from one member to the next, as the one that binds comes first. Outside metals each face has its own zero, its vacuum level, so a change of binding energy between faces includes that of their potentials, and spectra wouldn't show it as it stands. Members can differ in their site and coverage, and their own records have the known errors."], "members": [{"member": "bare C54-TiSi₂(001)", "note": "2p3/2 of surface Ti bonded to H and 8 Si, and to Si of the species; its sort is unchecked against measurements", "r²SCAN": 0.51, "RPBE": 0.46, "PBEsol": 0.44}, {"member": "bare NiSi(010), in the setting Pnma, whose b is the shortest axis", "note": "2p3/2 of surface Ni bonded to H and 4 Si, and to Si of the species; its sort is unchecked against measurements", "r²SCAN": 0.11, "RPBE": 0.1, "PBEsol": 0.09}, {"member": "bare NiAl(110)", "note": "2p3/2 of surface Ni bonded to H, 6 Al and 4 Ni, and to Si of the species; its own record has a doubt; its sort is unchecked against measurements", "r²SCAN": 0.43, "RPBE": 0.4, "PBEsol": 0.39}, {"member": "bare RuAl(110)", "note": "3d5/2 of surface Ru bonded to H, 6 Al and 4 Ru; its sort is unchecked against measurements", "r²SCAN": -0.04, "RPBE": -0.06, "PBEsol": -0.03}], "agreement": {"margin": 0.1, "all methods": {"on_each_member's_sign": {"agree": 2, "disagree": 0, "too_close_to_tell": 2}, "on_each_pair's_order": {"agree": 5, "disagree": 0, "too_close_to_tell": 1}}, "RPBE against r²SCAN": {"on_each_member's_sign": {"agree": 2, "disagree": 0, "too_close_to_tell": 2}, "on_each_pair's_order": {"agree": 5, "disagree": 0, "too_close_to_tell": 1}, "mean_difference": -0.0275, "mean_absolute_difference_as_percent_of_the_mean_size": 10.1, "mean_absolute_difference_in_changes_between_members_as_percent_of_their_mean_size": 6.6}, "PBEsol against r²SCAN": {"on_each_member's_sign": {"agree": 2, "disagree": 0, "too_close_to_tell": 2}, "on_each_pair's_order": {"agree": 5, "disagree": 0, "too_close_to_tell": 1}, "mean_difference": -0.03, "mean_absolute_difference_as_percent_of_the_mean_size": 12.8, "mean_absolute_difference_in_changes_between_members_as_percent_of_their_mean_size": 13.2}}}]}